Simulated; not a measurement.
{"formula": "Ge2O3", "space_group": "R-3", "property": "Seebeck coefficient against doping and temperature", "of": {"carriers": "holes"}, "method": {"name": "Boltzmann equation at a constant relaxation time, on r²SCAN's bands with spin–orbit coupling and without rVV10", "program": "The DFT code and BoltzTraP2 26.3.1", "known_error": "In our only tests with gaps over 1 eV in r²SCAN, on three oxides and TiCoSb, whose gaps reach 2.2 eV, it fell short of all 14 measured coefficients, typically by a third."}, "notes": ["BoltzTraP2 interpolated the bands from 286 k-points that symmetry leaves distinct, and misses further points near the edges by about 1 meV.", "Each mass is that of one parabolic band with as many holes and the same conductivity or Seebeck coefficient.", "The values without an axis are for grains of all orientations side by side.", "While one sign of carrier conducts, the coefficient depends on how the relaxation time changes with energy, and not on its length. The second set of values has scattering in proportion to the density of states, which in doped crystals missed measurements by more, nearly always falling short, and sometimes had the wrong sign.", "Doping only moves the Fermi level in the static crystal's bands, which is crude at 10²¹ per cm³. Phonon drag and polarons are left out, and whether the crystal can be so doped or so heated isn't calculated.", "The remaining notes are on the crystal's structure and ground state.", "The gap in r²SCAN+rVV10 is typically 20 to 30% too narrow, by our tests."], "caution": "Some of these results are doubtful; see the notes after them.", "values": {"net_doping_per_cm3": [1e+18, 1e+19, 1e+20, 1e+21], "seebeck_coefficient_microvolt_per_K": {"300 K": [450, 256, 95, 31], "600 K": [544, 347, 165, 74], "900 K": [608, 411, 224, 112]}, "seebeck_coefficient_with_scattering_by_density_of_states_microvolt_per_K": {"300 K": [397, 207, 60, -8], "600 K": [487, 291, 113, -6], "900 K": [538, 341, 153, 11]}, "seebeck_coefficient_by_axis_microvolt_per_K": {"a": {"300 K": [450, 257, 96, 30], "600 K": [544, 348, 166, 72], "900 K": [608, 411, 224, 110]}, "c": {"300 K": [449, 256, 95, 34], "600 K": [543, 346, 165, 77], "900 K": [608, 411, 224, 115]}}, "conductivity_over_relaxation_time_1e18_per_ohm_m_s": {"300 K": [0.039, 0.38, 3.6, 26], "600 K": [0.036, 0.36, 3.4, 25], "900 K": [0.033, 0.33, 3.2, 25]}, "conductivity_over_relaxation_time_by_axis_1e18_per_ohm_m_s": {"a": {"300 K": [0.033, 0.33, 3.1, 22], "600 K": [0.031, 0.31, 3.0, 22], "900 K": [0.028, 0.28, 2.7, 21]}, "c": {"300 K": [0.05, 0.49, 4.6, 33], "600 K": [0.046, 0.46, 4.3, 33], "900 K": [0.042, 0.42, 4.0, 32]}}, "fermi_level_below_the_valence_band_top_eV": {"300 K": [-0.07, -0.01, 0.1, 0.4], "600 K": [-0.2, -0.08, 0.08, 0.38], "900 K": [-0.35, -0.17, 0.03, 0.34]}, "conductivity_mass_in_electron_masses": {"300 K": [0.73, 0.73, 0.78, 1.1], "600 K": [0.78, 0.79, 0.82, 1.1], "900 K": [0.85, 0.86, 0.89, 1.1]}, "seebeck_mass_in_electron_masses": {"300 K": [0.71, 0.71, 0.73, 1.0], "600 K": [0.74, 0.74, 0.76, 1.3], "900 K": [0.81, 0.81, 0.85, 1.4]}, "highest_power_factor_over_relaxation_time_1e10_W_per_m_K2_s": {"300 K": 3.5, "600 K": 14, "900 K": 31}, "doping_at_that_power_factor_per_cm3": {"300 K": 5e+19, "600 K": 1e+21, "900 K": 1e+21}, "seebeck_coefficient_at_that_power_factor_microvolt_per_K": {"300 K": 136, "600 K": 74, "900 K": 112}, "with_a_coefficient_of_at_least_100_microvolt_per_K": {"highest_power_factor_over_relaxation_time_1e10_W_per_m_K2_s": {"600 K": 9.6}, "doping_at_that_power_factor_per_cm3": {"600 K": 2e+20}, "seebeck_coefficient_at_that_power_factor_microvolt_per_K": {"600 K": 130}}, "gap_of_these_bands_eV": 3.26}, "structure": {"cell": {"a": 4.837, "c": 19.571}, "sites": [["Ge", "6c", 0, 0, 0.1042], ["Ge", "6c", 0, 0, 0.3331], ["O", "18f", 0.0007, 0.3507, 0.053]], "relaxed_in": "r²SCAN+rVV10", "starting_structure": "a calculated one from the Open Quantum Materials Database"}, "ground_state": {"method": "r²SCAN+rVV10", "program": "dft", "energy_above_hull_meV_per_atom": 105, "magnetic_order": "none"}, "notes_on_the_results": {"notes": ["The bands have a gap of 3.26 eV, against a gap of 3.27 eV without spin–orbit coupling.", "Within 0.3 eV of their top, the valence bands have maxima at Γ (one valley).", "The highest power factor is sought among the dopings of 10¹⁷ to 10²¹ per cm³ that give the coefficient the carriers' own sign, and leave the Fermi level within 0.5 eV of the gap. At 600 and 900 K it is still rising at one of those limits. At 600 K its coefficient is under 100 μV/K in size, so the carriers' own conduction of heat would leave a poor thermoelectric."]}, "run_times": {"this_property": ["r²SCAN single point, 2 runs (10 atoms): 4 s (81 k-points) and 7 s (320 k-points) on 4 vCPUs (AMD EPYC).", "r²SCAN single point with band energies, 3 runs (10 atoms, 81 k-points): from 6 s (bands at 33 k-points) to 8 s (bands at 99 k-points) on 4 vCPUs (AMD EPYC), summing to 20 s.", "r²SCAN+SOC single point with band energies, 3 runs (10 atoms, 81 k-points): from 16 s (bands at 56 k-points) to 25 s (bands at 55 k-points) on 16 vCPUs (Intel Xeon), summing to 65 s.", "BoltzTraP2, band interpolation and Boltzmann transport (10 atoms, 5 bands, 286 irreducible k-points): 5 s on 4 vCPUs (AMD EPYC).", "BoltzTraP2, band interpolation and search for valleys (10 atoms, 5 bands, 286 irreducible k-points): 3 s on 4 vCPUs (AMD EPYC).", "Together these used 20 vCPU-minutes."]}}